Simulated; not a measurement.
{"step": "CH3CH2OH* → CH3CHOH* + H*", "covered_by": "(CH3)3CN*, 5 in the cell, or 2.9 a nm²", "face": "Mo(110)", "about": "Part of a network of reactions for the thermal atomic layer deposition of Mo on itself. The slab was cut from the crystal at rev-vdW-DF2's lattice (a = 3.149 Å), and is 6.7 Å thick, with its lowest 50% of atoms held. In rev-vdW-DF2's tests of this slab with Cl, CO and an adatom, a finer k-mesh than the energies' moved an energy of adsorption by up to 0.03 eV (1.5%), a wider cell (where the site was the same) by 0.02 eV (0.8%), and more held layers by 0.02 eV (0.9%), where the percentages are of those energies' mean size. ", "method": "Plane-wave PAW DFT in our DFT code. rev-vdW-DF2 made the structures and vibrations, from starts that learned potentials proposed, and r²SCAN+rVV10, optB88-vdW and RPBE are single points on those structures. optB88-vdW is close kin to rev-vdW-DF2, so their agreement shows little. RPBE has no dispersion, so it binds large fragments too weakly, to the slab and to each other. A star marks what is adsorbed. Energies are electronic, with no zero-point energy unless they say so. PET-MAD ran with D3 dispersion. The slab is Mo100, with its lowest 50 atoms held, in a cell of 1.75 nm² by 25 Å, with a dipole correction. Its k-mesh is 2×2 shifted for structures and 3×3 for energies, which are extrapolated from a Gaussian smearing of 0.2 eV. Each energy had a search for lower electronic states. rev-vdW-DF2's also tested for a magnet, and the other methods have spin only where it found one. In a bond or a structure the slab's atoms are marked (s) and the layer's (l), and z is from the slab's highest atom under the layer alone. Atoms count as bonded within 1.22 times the sum of their covalent radii plus 0.1 Å, and hollows of different stacking aren't told apart. Wavenumbers are with the slab held still, so by the reduced mass the stretch of a bond to one of its atoms is too low, by up to about half where that atom is much the lighter. The layer is held still too, so the stretch of a heavy atom's bond to one of its light atoms can be several times too low. The layer's copies are spectators, and whatever the equation names is added to them. Every structure has that same count, which stay whole on the slab but are arranged anew, and its energy is taken against the layer alone, as its own search arranged it, which needn't be the lowest way. What is added can squeeze the spectators into the rest of a small cell, which can cost more than on a wide face at this coverage. Only a metal atom that is added, bare or in a complex, may bond to spectators, and not if one of its ligands is their like. Any other bond to one counts as another species, and so as another step. Whether such a layer would form, or last at a process's temperature, isn't tested here. Each reactant and product is at its lowest found, in a cell of its own with the whole layer.", "the_layer_alone_in_rev-vdW-DF2": {"copies_by_their_bonds": {"N to 3 Mo": 5}}, "search": "The learned potential PET-MAD began 18 scans and 40 guesses with the bonds half made, tried tops in 112 further arrangements of the spectators, and refined the lowest. DFT tried 3 of its lowest paths, and a lower one may exist. Moves between sites, of the spectators too, are taken to be faster than the step.", "known_errors": ["Against 15 barriers of small molecules on Ru, Rh, Ir and NiAl, derived from measurements (three are those of functionals that match molecular beams, one of them RPBE), the mean absolute error was 0.41 eV (46% of the mean size) in rev-vdW-DF2, 0.50 (55%) in r²SCAN+rVV10, 0.35 (39%) in optB88-vdW and 0.16 (18%) in RPBE. On average rev-vdW-DF2 put the 7 from the gas 0.56 eV (77%) too low, the 5 splittings on the surface 0.29 eV (31%) too low and the 3 recombinations 0.28 eV (22%) too high. In rev-vdW-DF2, 29 differences between them of over 0.2 eV (0.87 on average) were 58% off, and 86% had the right sign. So rev-vdW-DF2 missed our pass mark (0.2 eV and 25%, with differences under 50% off and 85% right in sign). RPBE met it. Trends between faces are barely tested. No measured case had a halogen, a precursor or a large ligand, or was on Mo or a silicide.", "That check is of clean faces. Among spectators only two values were checked, water's binding among O on Ru and CO's barrier to burning among O on Rh (with 0.44 of a layer, against the measured 0.5), and the mean absolute error was 0.18 eV (20% of the mean size) in rev-vdW-DF2, 0.33 (37%) in r²SCAN+rVV10, 0.18 (21%) in optB88-vdW and 0.27 (30%) in RPBE. These are too few for a pass.", "A lower arrangement may exist. A fragment that is no step's reactant has seldom had such a start.", "Of 161 random states and tops on covered faces, a search twice as long from another seed found one lower by over 0.1 eV for 29 (18%), by 1.12 eV at most, and only a higher one for 25. It found one for 1 of the 2 that had none.", "In 14 random cases with no spin in the narrower cells, VASP's r²SCAN+rVV10 gave the saddles' heights over their two ends within 0.008 eV of this program's on average (1.0% of their mean size), and 0.04 eV at worst."], "outcome": "The top is a saddle that was converged on DFT's forces, with a negative curvature along its mode. DFT relaxations from its two sides gave the structures before and after it. Those could stop at 0.05 eV/Å, so either may be a shelf and no true minimum.", "top_above_the_reactants_eV": {"covered": {"rev-vdW-DF2": 0.73, "r²SCAN+rVV10": 0.75, "optB88-vdW": 0.83, "RPBE": 1.07, "range": "0.34 eV, 40% of their mean size (0.10 eV without RPBE)"}, "clean": {"rev-vdW-DF2": 0.66, "r²SCAN+rVV10": 0.69, "optB88-vdW": 0.74, "RPBE": 0.78}}, "top_above_the_free_molecule_eV": {"covered": {"rev-vdW-DF2": 0.11, "r²SCAN+rVV10": -0.01, "optB88-vdW": 0.11, "RPBE": 1.63, "range": "1.64 eV, 353% of their mean size (0.12 eV without RPBE)", "signs": "too near zero to tell"}, "clean": {"rev-vdW-DF2": -0.27, "r²SCAN+rVV10": -0.38, "optB88-vdW": -0.22, "RPBE": 0.65}}, "top_above_the_products_eV": {"covered": {"rev-vdW-DF2": 1.19, "r²SCAN+rVV10": 1.34, "optB88-vdW": 1.19, "RPBE": 1.01, "range": "0.33 eV, 28% of their mean size (0.15 eV without RPBE)"}, "clean": {"rev-vdW-DF2": 1.12, "r²SCAN+rVV10": 1.24, "optB88-vdW": 1.12, "RPBE": 1.01}}, "reaction_energy_eV": {"covered": {"rev-vdW-DF2": -0.46, "r²SCAN+rVV10": -0.59, "optB88-vdW": -0.36, "RPBE": 0.05, "range": "0.64 eV, 175% of their mean size (0.23 eV without RPBE)", "signs": "differ, but only by RPBE's"}, "clean": {"rev-vdW-DF2": -0.47, "r²SCAN+rVV10": -0.54, "optB88-vdW": -0.39, "RPBE": -0.23}}, "rise_of_the_top_from_the_clean_face_eV": {"rev-vdW-DF2": 0.38, "r²SCAN+rVV10": 0.38, "optB88-vdW": 0.33, "RPBE": 0.98, "range": "0.65 eV, 126% of their mean size (0.05 eV without RPBE)", "signs": "agree"}, "rates": {"about": "By transition-state theory, at kT/h over the highest in free energy of the top and the two sides, with no tunnelling, diffusion or count of equivalent paths. Where two fragments meet, a constant is per site, and is to be multiplied by both coverages. The adsorbate's atoms vibrate harmonically on a rigid slab, with imaginary modes and those under 50 cm⁻¹ raised to that, which understates the entropy of what is loosely bound. They leave out the layer's own vibrations and the entropy of its arrangements.", "°C": [200, 300, 400], "forward": {"rev-vdW-DF2_zero_point_change_to_the_top_eV": -0.17, "rev-vdW-DF2_prefactor_over_the_top_at_300_°C_per_s": "6.2e+11", "log10_rate_constant_per_s": {"rev-vdW-DF2": [5.8, 6.9, 7.7], "r²SCAN+rVV10": [5.7, 6.8, 7.6], "optB88-vdW": [4.8, 6.0, 6.9], "RPBE": [2.2, 3.9, 5.2], "range": [3.6, 3.0, 2.5], "range_without_RPBE": [1.0, 0.9, 0.8]}}, "backward": {"rev-vdW-DF2_zero_point_change_to_the_top_eV": 0.0, "rev-vdW-DF2_prefactor_over_the_top_at_300_°C_per_s": "1.1e+13", "log10_rate_constant_per_s": {"rev-vdW-DF2": [0.4, 2.6, 4.2], "r²SCAN+rVV10": [-1.3, 1.3, 3.1], "optB88-vdW": [0.4, 2.7, 4.2], "RPBE": [2.2, 4.2, 5.5], "range": [3.5, 2.9, 2.4], "range_without_RPBE": [1.7, 1.4, 1.1]}}, "from_the_gas": {"about": "Of an ideal gas that is trapped at every collision, and then either leaves or takes this step, on 15 sites a nm². It assumes a free way to where the path begins, which may be a ready hole in the layer, so the real chance may be orders of magnitude lower.", "collisions_per_site_and_s_at_10_Pa": [12000.0, 11000.0, 10000.0], "log10_chance_per_collision_if_the_way_in_is_free": {"rev-vdW-DF2": [-4.9, -4.8, -4.7], "r²SCAN+rVV10": [-3.6, -3.7, -3.8], "optB88-vdW": [-4.8, -4.8, -4.7], "RPBE": [-21.0, -18.1, -16.0], "range": [17.4, 14.4, 12.2], "range_without_RPBE": [1.3, 1.1, 0.9]}}}, "in_rev-vdW-DF2": {"apart": {"CH3CH2OH*": "O to 1 Mo", "CH3CHOH*": "C to 2 Mo; H to 1 Mo; O to 1 Mo", "H*": "H to 3 Mo"}, "along_the_path": {"before": {"eV_against_the_top_on_the_structures_mesh": -0.7, "parting_C5–H7_Å": 1.11, "bonded": "O to 1 Mo"}, "top": {"eV_against_the_top_on_the_structures_mesh": 0.0, "parting_C5–H7_Å": 1.51, "bonded": "C to 1 Mo; H to 1 Mo; O to 1 Mo"}, "after": {"eV_against_the_top_on_the_structures_mesh": -1.16, "parting_C5–H7_Å": 2.66, "bonded": "C to 2 Mo; H to 1 Mo; H to 3 Mo; O to 1 Mo"}}, "at_the_top": {"bonds_to_the_slab_Å": {"C5–Mo(s)": [2.41], "H7–Mo(s)": [1.84], "O8–Mo(s)": [2.27]}, "own_bonds_Å": {"C1–H2": 1.1, "C1–H3": 1.1, "C1–H4": 1.1, "C1–C5": 1.51, "C5–H6": 1.11, "C5–O8": 1.46, "O8–H9": 0.98}, "bader_charge_e": -0.4, "bader_charges_e": {"C1": 0.03, "H2": 0.03, "H3": 0.0, "H4": 0.0, "C5": 0.21, "H6": 0.0, "H7": -0.14, "O8": -1.1, "H9": 0.57}, "work_function_eV": {"the_layer_alone": 3.5, "with_it": 3.28}, "wavenumbers_cm-1": "1128i 133 143 198 213 246 268 330 451 472 699 794 879 1001 1033 1060 1213 1282 1349 1430 1436 1638 2753 2925 3001 3041 3493", "to_the_nearest_spectators_Å": ["H9–H(l) 1.83", "H2–H(l) 2.22", "H2–H(l) 2.22"], "structure_Å": "C1 0.00 0.00 3.65; H2 -1.03 -0.38 3.74; H3 0.63 -0.54 4.38; H4 -0.02 1.06 3.93; C5 0.50 -0.25 2.24; H6 0.41 -1.33 2.03; H7 -0.06 0.96 1.53; O8 1.94 0.01 2.15; H9 2.11 0.92 2.46; Mo(s) -0.27 -0.01 -0.03; Mo(s) 2.54 -0.09 -0.04; H(l) 2.89 2.06 3.66; H(l) -1.73 -2.29 2.85; H(l) -2.21 1.28 2.87"}}, "notes": ["Some of the clean face's values are from a cell of another width.", "In RPBE the reactant lies above the free molecule at this structure, so barriers and rates from that state mean little there."], "doubts": ["The barrier to getting through the layer from the gas has no estimate here, and may be what limits this step."], "run_times": ["a search for a fragment's layers with the learned potential PET-MAD (226 atoms): 4,236 s on 16 vCPUs (AMD EPYC).", "anneals by molecular dynamics, and relaxations with a learned potential, and not DFT (170 atoms): 142 s on one shared H100.", "relaxations with a learned potential, and not DFT (170 atoms): 2 s on one shared H100.", "rev-vdW-DF2 relaxation of a slab in our DFT code, 4 runs (170 atoms): 277 to 563 s each on 16 vCPUs (AMD EPYC).", "a run of our DFT code that needed more memory, 2 runs (170 to 179 atoms): 297 to 419 s each on 16 vCPUs (AMD EPYC).", "rev-vdW-DF2 single point on a slab in our DFT code, with a search for lower electronic states, 2 runs (170 to 179 atoms): 303 to 394 s each on 32 vCPUs (AMD EPYC, Intel Xeon).", "a search for a fragment's poses with the learned potential PET-MAD (109 atoms): 485 s on 16 vCPUs (AMD EPYC).", "a search for a step's saddles with the learned potential PET-MAD, 2 runs (109 to 179 atoms): 1,797 to 3,160 s each on 16 vCPUs (Intel Xeon).", "a search for a fragment's poses among spectators with the learned potential PET-MAD (179 atoms): 1,283 s on 16 vCPUs (AMD EPYC).", "rev-vdW-DF2 search for a saddle and its ends in our DFT code, with the learned potential PET-MAD choosing the steps (179 atoms): 2,190 s on 16 vCPUs (AMD EPYC).", "r²SCAN+rVV10 single point on a slab in our DFT code, with a search for lower electronic states, 2 runs (170 to 179 atoms): 331 to 345 s each on 16 vCPUs (AMD EPYC).", "optB88-vdW single point on a slab in our DFT code, with a search for lower electronic states, 2 runs (170 to 179 atoms): 100 to 108 s each on 16 vCPUs (AMD EPYC).", "RPBE single point on a slab in our DFT code, with a search for lower electronic states, 2 runs (170 to 179 atoms): 95 to 108 s each on 16 vCPUs (AMD EPYC).", "rev-vdW-DF2 single point on a slab in our DFT code, with a search for lower electronic states (170 atoms): 82 s on 16 vCPUs (AMD EPYC).", "rev-vdW-DF2 force constants of an adsorbate by finite differences in our DFT code, 2 runs (179 atoms): 1,013 to 1,194 s each on 16 vCPUs (AMD EPYC)."]}